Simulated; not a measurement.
{"formula": "Cs2As3", "space_group": "Fmmm", "property": "quasiparticle band gap", "method": {"name": "G₀W₀ from r²SCAN, without phonons or spin–orbit coupling, but for the values that name the coupling", "program": "dft", "known_error": "In our tests on 44 semiconductors without heavy atoms, none an oxide, G₀W₀ from r²SCAN missed the measured band gap by 0.15 eV on average, and was more often too wide."}, "notes": ["For the gap with spin–orbit coupling, each band edge is moved as the coupling moves it in r²SCAN.", "The DFT code gives the quasiparticle levels, and our own scripts extrapolate them in plane waves and k-points and interpolate them onto a denser mesh of k-points.", "Coordinates of k are in the reciprocal axes of the conventional cell."], "values": {"band_gap_eV": 1.55, "gap_type": "indirect, but nearly direct", "valence_top_at": "zone-boundary point k = (0, 1, 0)", "conduction_bottom_at": "zone-boundary point k = (1, 0, 0)", "least_direct_gap_eV": 1.57, "least_direct_gap_at": "zone-boundary point k = (0, 1, 0)", "numerical_error_eV": 0.06, "quasiparticle_weight_at_valence_top": 0.74, "quasiparticle_weight_at_conduction_bottom": 0.75, "gap_between_the_same_states_in_r²SCAN_eV": 0.72, "gap_between_the_same_states_with_bare_exchange_eV": 4.1, "band_gap_with_spin_orbit_eV": 1.55, "least_direct_gap_with_spin_orbit_eV": 1.57}, "structure": {"cell": {"a": 9.569, "b": 10.469, "c": 15.51}, "sites": [["Cs", "8f", 0.25, 0.25, 0.25], ["Cs", "8h", 0, 0.2275, 0], ["As", "8i", 0, 0, 0.3455], ["As", "16n", 0.2149, 0, 0.4233]], "relaxed_in": "r²SCAN+rVV10", "starting_structure": "a calculated one from the Materials Project"}, "ground_state": {"method": "r²SCAN+rVV10", "program": "dft", "energy_above_hull_meV_per_atom": 0, "band_gap_eV": 0.66, "magnetic_order": "none"}, "notes_on_the_results": {"notes": ["G₀W₀ starts from r²SCAN without rVV10, whose gap on this structure is 0.70 eV.", "Other k-points, in another valley or along a flat band, lie so near an edge in energy that whether the gap is direct is too close to tell. Taken at face value, the conduction band is 0.02 eV higher at the zone-boundary point k = (0, 1, 0) than at the zone-boundary point k = (1, 0, 0).", "In r²SCAN+rVV10 the conduction-band bottom is at the zone-boundary point k = (0, 1, 0), where G₀W₀'s band is too near its own bottom to tell which is lower.", "On 32 k-points, with the screening and the empty bands cut off at 100 eV, G₀W₀'s gap is an unconverged 1.49 eV. Extrapolating the mesh, from 16 and 32 points, changes that by +0.02 eV. Extrapolating the basis, by runs with harder PAW files and cutoffs of up to 260 eV on a coarser mesh, and by a remainder that is fitted to higher cutoffs in small cells, changes it by +0.05 eV. The numerical error is about ±0.06 eV, mostly from the basis.", "Spin–orbit coupling changes r²SCAN's gap by under 0.02 eV."]}, "run_times": {"this_property": ["G₀W₀@r²SCAN quasiparticle energies with their ground state, 3 runs (10 atoms): from 31 s (16 k-points, 945 bands, 100 eV screening cutoff) to 2.2 min (2 k-points, 3,761 bands, 260 eV screening cutoff) on 16 vCPUs (Intel Xeon), summing to 3.5 min.", "G₀W₀@r²SCAN quasiparticle energies with their ground state, 3 runs (10 atoms, 2 k-points): from 34 s (945 bands, 100 eV screening cutoff) to 3.3 min (1,932 bands, 165 eV screening cutoff) on 4 vCPUs (Intel Xeon), summing to 5.4 min.", "r²SCAN+rVV10 single point with band energies, 2 runs (10 atoms, 75 k-points): 25 s (bands at 1 k-point) and 26 s (bands at 7 k-points) on 4 vCPUs (Intel Xeon).", "r²SCAN single point, 2 runs (10 atoms): 9 s (32 k-points) and 16 s (96 k-points) on 4 vCPUs (AMD EPYC).", "r²SCAN single point with band energies (10 atoms, 75 k-points, bands at 62 k-points): 10 s on 16 vCPUs (AMD EPYC).", "r²SCAN single point with band energies, 2 runs (10 atoms, 75 k-points): 12 s (bands at 10 k-points) and 13 s (bands at 5 k-points) on 4 vCPUs (AMD EPYC).", "r²SCAN+SOC single point with band energies (10 atoms, 45 k-points, with a search for the band edges over many further k-points): 32 s on 16 vCPUs (Intel Xeon).", "r²SCAN single point with band energies (10 atoms, 75 k-points, bands at 1 k-point): 25 s on 4 vCPUs (Intel Xeon).", "Together these used 97 vCPU-minutes."]}}